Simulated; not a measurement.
{"formula": "La6P5", "space_group": "C2/m", "property": "plasma frequency and Fermi velocity", "method": {"name": "r²SCAN+rVV10", "program": "The DFT code and BoltzTraP2 26.3.1", "known_error": "In our tests on 28 metals, its plasma frequencies missed the measured ones by 13% in the median and were mostly too high, most of all in the magnets Fe and FeSn, at 1.7 and 2.6 times the measured."}, "notes": ["BoltzTraP2 interpolated the bands from 205 irreducible k-points. The sums over the Fermi surface are at 300 K, without spin–orbit coupling. The plasma frequency is Drude's, unscreened. All electrons are taken to have one mean free path λ, which isn't calculated. Correlations that make electrons heavier are left out.", "These are the figures of the magnetic order that is given, and can change much with that order.", "The remaining notes are on the crystal's structure and ground state.", "r²SCAN+rVV10 can give a metal moments that are too large, or that the real one lacks, and can choose the wrong order."], "caution": "The crystal's structure or ground state is in some doubt; see the notes after the results.", "values": {"plasma_frequency_eV": 2.65, "rms_fermi_velocity_1e5_m_per_s": 4.47, "resistivity_times_mean_free_path_1e-16_ohm_m2": 32.6, "lowest_plasma_frequency_eV": 2.42, "highest_plasma_frequency_eV": 2.81, "resistivity_times_mean_free_path_along_best_axis_1e-16_ohm_m2": 29.0, "resistivity_times_mean_free_path_along_worst_axis_1e-16_ohm_m2": 37.3, "spin_polarisation_of_current_percent": 3}, "structure": {"cell": {"a": 7.364, "b": 12.74, "c": 7.364, "beta": 109.51}, "sites": [["La", "4i", 0.2402, 0, 0.7585], ["La", "8j", 0.2421, 0.1727, 0.2449], ["P", "2a", 0, 0, 0], ["P", "4g", 0, 0.334, 0], ["P", "4h", 0, 0.1666, 0.5]], "relaxed_in": "r²SCAN+rVV10", "starting_structure": "a calculated one from the Alexandria database"}, "ground_state": {"method": "r²SCAN+rVV10", "program": "dft", "energy_above_hull_meV_per_atom": 0, "magnetic_order": "ferromagnetic", "kind_of_order_is_decided_in_this_method": false}, "notes_on_the_results": {"notes": ["The plasma frequency is 2.81 eV along b, 2.70 at 20° from a and 2.42 at 20° from the normal to the ab plane, with a root mean square of 2.65.", "The resistivity times λ is 29.0 × 10⁻¹⁶ Ω m² along b, 32.4 at 5° from a and 37.3 at 5° from the normal to the ab plane, with a harmonic mean of 32.6.", "The mean plasma frequency is 1.90 eV for the majority spin and 1.84 eV for the minority spin, which add in squares. In these sums the two spins have 0.18 and 0.21 states per eV and atom, with root-mean-square velocities of 4.72 and 4.24 × 10⁵ m/s. With one relaxation time, the current's spin polarisation is 3%, in favour of the majority spin.", "The remaining notes are on the crystal's structure and ground state.", "The magnetic order is undecided, since a rougher run with opposed spins, which are slight within the atomic spheres, ended near or below parallel spins and wasn't followed up."]}, "run_times": {"this_property": ["r²SCAN+rVV10 single point with band energies, 3 runs (11 atoms, 256 k-points, spin-polarised): from 36 s (bands at 77 k-points) to 58 s (bands at 320 k-points) on 16 vCPUs (AMD EPYC), summing to 2.4 min.", "BoltzTraP2, band interpolation and Boltzmann transport, 2 runs (11 atoms, 7 bands): 3 s (77 irreducible k-points) and 3 s (205 irreducible k-points) on 4 vCPUs (Intel Xeon).", "Together these used 39 vCPU-minutes."]}}